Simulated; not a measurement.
{"formula": "Mo2Fe21B6", "space_group": "Fm-3m", "property": "plasma frequency and Fermi velocity", "method": {"name": "r²SCAN", "program": "The DFT code and BoltzTraP2 26.3.1", "known_error": "In our tests on 28 metals, its plasma frequencies missed the measured ones by 13% in the median and were mostly too high, most of all in the magnets Fe and FeSn, at 1.7 and 2.6 times the measured."}, "notes": ["BoltzTraP2 interpolated the bands from 165 irreducible k-points. The sums over the Fermi surface are at 300 K, without spin–orbit coupling. The plasma frequency is Drude's, unscreened. All electrons are taken to have one mean free path λ, which isn't calculated. Correlations that make electrons heavier are left out.", "These are the figures of the magnetic order that is given, and can change much with that order.", "The remaining notes are on the crystal's structure and ground state.", "r²SCAN puts the magnetic metals Cr, Fe and Co too low in energy beside many of their compounds, so one that has been made can seem unstable, most of all where that element is among its competing phases.", "r²SCAN can give a metal moments that are too large, or that the real one lacks, and can choose the wrong order."], "structure": {"cell": {"a": 10.661}, "sites": [["Mo", "8c", 0.25, 0.25, 0.25], ["Fe", "4a", 0, 0, 0], ["Fe", "32f", 0.3823, 0.3823, 0.3823], ["Fe", "48h", 0, 0.1719, 0.1719], ["B", "24e", 0.276, 0, 0]], "relaxed_in": "r²SCAN", "starting_structure": "a calculated one from the Alexandria database"}, "values": {"plasma_frequency_eV": 2.43, "rms_fermi_velocity_1e5_m_per_s": 2.5, "resistivity_times_mean_free_path_1e-16_ohm_m2": 24.1, "spin_polarisation_of_current_percent": 63}, "ground_state": {"method": "r²SCAN", "program": "dft", "energy_above_hull_meV_per_atom": 64, "magnetic_order": "ferrimagnetic"}, "notes_on_the_results": {"notes": ["The mean plasma frequency is 2.19 eV for the majority spin and 1.05 eV for the minority spin, which add in squares. In these sums the two spins have 0.20 and 0.18 states per eV and atom, with root-mean-square velocities of 3.12 and 1.56 × 10⁵ m/s. With one relaxation time, the current's spin polarisation is 63%, in favour of the majority spin."]}, "run_times": {"this_property": ["r²SCAN single point with band energies, 10 runs (29 atoms, 7×7×7 k-mesh, spin-polarised): from 31 s (bands at 35 k-points) to 4.1 min (bands at 160 k-points) on 16 vCPUs (Intel Xeon), summing to 22 min.", "BoltzTraP2, band interpolation and Boltzmann transport, 4 runs (29 atoms): from 6 s (22 bands, 72 irreducible k-points) to 13 s (23 bands, 165 irreducible k-points) on 4 vCPUs (AMD EPYC), summing to 33 s.", "Together these used 5.9 vCPU-hours."]}}